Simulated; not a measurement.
{"formula": "C20H18O", "space_group": "P-1", "property": "spin–orbit splittings at the band edges", "method": {"name": "r²SCAN with spin–orbit coupling", "program": "dft", "known_error": "In our tests on 11 semiconductors with no atom heavier than tellurium, r²SCAN's split-off energies were typically 5% under the measured ones (in Carrier and Wei, arXiv:cond-mat/0403409), while its gaps are usually too narrow, and its spin splittings have had only one test against measurement (Sakano et al., arXiv:1205.3005)."}, "notes": ["The bands, and so the gap, were made self-consistent with spin–orbit coupling, with no atom moved.", "The crystal has an inversion, which with time reversal keeps every level twofold, so no band's spins are split.", "Coordinates of k are in the reciprocal axes of the conventional cell.", "The remaining notes are on the crystal's structure and ground state.", "In a crystal of molecules, the gap in r²SCAN+rVV10 was typically 35 to 45% narrower than by G₀W₀ in our tests."], "values": {"r²SCAN_gap_without_the_coupling_eV": 2.51, "r²SCAN_gap_with_the_coupling_eV": 2.51, "valence_top_at": "Γ", "conduction_bottom_at": "zone-boundary point k = (0.5, 0, −0.5)", "valence_spin_splitting_meV": 0, "valence_spin_splitting_coefficient_α_eV_Å": 0, "conduction_spin_splitting_meV": 0, "conduction_spin_splitting_coefficient_α_eV_Å": 0}, "structure": {"cell": {"a": 7.838, "b": 9.518, "c": 9.821, "alpha": 109.35, "beta": 101.65, "gamma": 92.06}, "sites": [["C", "2i", 0.0106, 0.013, 0.2717], ["C", "2i", 0.0501, 0.7873, 0.5179], ["C", "2i", 0.0619, 0.1166, 0.4176], ["C", "2i", 0.0954, 0.6612, 0.139], ["C", "2i", 0.1007, 0.4092, 0.281], ["C", "2i", 0.1578, 0.9916, 0.8144], ["C", "2i", 0.162, 0.9305, 0.2398], ["C", "2i", 0.1646, 0.797, 0.1047], ["C", "2i", 0.2174, 0.7922, 0.6019], ["C", "2i", 0.2227, 0.0966, 0.971], ["C", "2i", 0.2485, 0.1051, 0.4818], ["C", "2i", 0.2481, 0.5892, 0.1859], ["C", "2i", 0.2682, 0.8916, 0.7473], ["C", "2i", 0.2569, 0.4769, 0.2494], ["C", "2i", 0.2974, 0.984, 0.3595], ["C", "2i", 0.35, 0.7648, 0.0845], ["C", "2i", 0.3959, 0.6501, 0.1567], ["C", "2i", 0.4301, 0.5067, 0.7417], ["C", "2i", 0.422, 0.4313, 0.2857], ["C", "2i", 0.4416, 0.3979, 0.8083], ["H", "2i", 0.0076, 0.7103, 0.4048], ["H", "2i", -0.021, 0.4207, 0.2113], ["H", "2i", 0.079, 0.8046, 0.0059], ["H", "2i", 0.1105, 0.2913, 0.2661], ["H", "2i", 0.0931, 0.4646, 0.3964], ["H", "2i", 0.1441, 0.0781, 0.045], ["H", "2i", 0.2196, 0.2136, 0.9786], ["H", "2i", 0.2618, 0.0768, 0.5828], ["H", "2i", 0.3088, 0.7189, 0.5535], ["H", "2i", 0.3038, 0.5447, 0.7109], ["H", "2i", 0.3312, 0.2118, 0.5147], ["H", "2i", 0.3571, 0.0803, 0.0144], ["H", "2i", 0.3498, 0.7174, 0.9665], ["H", "2i", 0.3261, 0.3528, 0.8313], ["H", "2i", 0.3989, 0.8925, 0.8112], ["H", "2i", 0.4246, 0.943, 0.3689], ["H", "2i", 0.4448, 0.8649, 0.132], ["H", "2i", 0.4341, 0.3448, 0.3355], ["O", "2i", 0.0582, 0.3724, 0.8675]], "relaxed_in": "r²SCAN+rVV10", "starting_structure": "a measured one from the Crystallography Open Database"}, "ground_state": {"method": "r²SCAN+rVV10", "program": "dft", "energy_above_hull_meV_per_atom": 147, "magnetic_order": "none"}, "notes_on_the_results": {"notes": ["Without the coupling, neither edge is a threefold level that lies clear of the other bands, so no split-off energy is given."]}, "run_times": {"this_property": ["r²SCAN single point, 2 runs (78 atoms): 20 s (18 k-points) and 78 s (60 k-points) on 16 vCPUs (Intel Xeon).", "r²SCAN single point with band energies, 2 runs (78 atoms, 18 k-points): 48 s (bands at 77 k-points) and 53 s (bands at 51 k-points) on 16 vCPUs (Intel Xeon).", "r²SCAN+SOC single point with band energies (78 atoms, 18 k-points, with a search for the band edges over many further k-points): 69 s on 16 vCPUs (Intel Xeon).", "Together these used 71 vCPU-minutes."]}}